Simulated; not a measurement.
{"formula": "BaHf(BO3)2", "space_group": "R-3c", "property": "thermal expansion", "method": {"name": "the quasi-harmonic approximation to first order (Grüneisen's relation), by finite displacements in r²SCAN", "program": "The DFT code for the forces and stresses, with our own scripts for the phonons and their sums", "known_error": "In our test of r²SCAN on 31 insulators without moments, mostly simple and all bonded in three dimensions, the mean coefficient near 300 K was typically 9% from the measured one, and nine in ten were within 20%, while the seven whose axes were compared, all uniaxial, were typically 1 × 10⁻⁶/K off along an axis and 4 at worst, which a crystal that expands more may exceed."}, "notes": ["The phonons are frozen waves at 9 special wavevectors, in supercells of up to 80 atoms, with the crystal pulled and pushed by up to 0.8%.", "The modes and the stiffness are kept as at 0 K, so above 300 K a real crystal's coefficient usually rises further than these do.", "The full quasi-harmonic approximation, which lets the crystal soften as it swells and here, as a simplification, takes each frequency as a straight line in the strain, tends to overshoot in insulators.", "The listed modes are at the volume of 0 K, and their Grüneisen parameters are for pressure from all sides. A single mode's is less sure than a group's, above all at a low frequency.", "Left out are defects, melting and other changes of phase, and any anharmonicity beyond the modes' shift with strain.", "A mean coefficient is over the directions, and at one temperature unless a range is named. The bulk moduli are Reuss's bound. Those at 0 and 300 K are the static lattice's at those temperatures' volumes, so they have only the softening that comes from swelling. The modes are grouped by frequency, and their Grüneisen parameters are weighted by heat capacity. Those, the thermal pressures and any compliances are at the volume of 0 K with zero-point motion, and the mean coefficient is the thermal pressure over three times the modulus there.", "Wavevectors q are in the reciprocal axes of the conventional cell.", "The values leave out spin–orbit coupling.", "The remaining notes are on the crystal's structure and ground state.", "The gap in r²SCAN is typically 20 to 30% too narrow, by our tests."], "values": {"mean_linear_expansion_at_300_K_1e-6_per_K": 4.7, "expansion_by_axis_at_300_K_1e-6_per_K": {"a": 4.7, "b": 4.7, "c": 4.8}, "thermal_pressure_by_axis_at_300_K_MPa_per_K": {"a": 1.8, "b": 1.8, "c": 1.1}, "compliances_at_0_K_per_TPa": {"S11 + S12": 4.7, "S13": -3.55, "S33": 16.5}, "mean_linear_expansion_by_temperature_1e-6_per_K": {"100 K": 2.3, "200 K": 3.9, "300 K": 4.7, "400 K": 5.2, "500 K": 5.5, "700 K": 5.9, "1000 K": 6.2, "1300 K": 6.3}, "mean_linear_expansion_from_300_to_1000_K_1e-6_per_K": 5.7, "fully_quasi_harmonic_expansion_at_300_K_1e-6_per_K": 4.8, "mean_gruneisen_parameter_at_300_K": 0.58, "mean_frequency_by_third_of_the_modes_cm-1": {"lowest": 120, "middle": 377, "highest": 987}, "gruneisen_parameter_by_third_of_the_modes": {"lowest": 0.5, "middle": 0.8, "highest": 0.2}, "part_of_mean_expansion_by_third_of_the_modes_1e-6_per_K": {"lowest": 2.0, "middle": 2.4, "highest": 0.3}, "thermal_pressure_at_300_K_MPa_per_K": 1.2, "zero_point_swelling_percent_of_volume": 0.6, "volume_at_300_K_Å3_per_atom": 13.13, "density_at_300_K_g_per_cm3": 5.48, "static_bulk_modulus_GPa": 88, "bulk_modulus_at_0_K_GPa": 85, "bulk_modulus_at_300_K_GPa": 84, "heat_capacity_at_constant_pressure_at_300_K_J_per_K_mol_atoms": 16.5, "specific_heat_at_300_K_J_per_g_K": 0.38, "calculated_wavevectors": [{"at": "q = (0, 0, 3/4)", "percent_of_zone": 6.2, "modes_as_cm-1_and_gruneisen_parameter": [[13, 0.3], [13, 0.3], [29, 2.1], [40, 1.3], [40, 1.3], [71, 0.6], [71, 0.6], [78, 1.3], [93, 3.1], [93, 3.1], [103, -1.9], [116, -1.7], [117, 0.0], [117, 0.0], [135, 0.3], [135, 0.3], [153, 0.2], [155, -0.3], [190, 0.29], [192, 0.62], [208, -0.09], [208, -0.09], [218, 0.36], [218, 0.36], [297, 1.17], [297, 1.17], [315, 1.32], [315, 1.32], [366, 0.96], [366, 0.96], [379, 1.09], [379, 1.09], [383, 0.73], [384, 0.64], [385, 0.78], [385, 0.67], [610, 0.38], [610, 0.38], [612, 0.4], [612, 0.4], [628, 0.37], [628, 0.37], [630, 0.39], [630, 0.39], [745, -0.12], [749, -0.09], [756, -0.1], [759, -0.07], [1002, 0.46], [1004, 0.47], [1026, 0.47], [1028, 0.48], [1234, 0.47], [1234, 0.47], [1240, 0.49], [1240, 0.49], [1251, 0.48], [1251, 0.48], [1256, 0.49], [1256, 0.49]]}, {"at": "q = (1/4, 0, 1/4)", "percent_of_zone": 6.2, "modes_as_cm-1_and_gruneisen_parameter": [[36, -1.0], [49, -1.2], [59, 0.2], [60, -0.5], [70, 0.4], [72, -1.7], [80, 2.2], [87, 2.1], [95, 1.6], [104, 2.1], [118, 1.0], [118, 1.2], [129, -0.1], [136, 0.3], [152, -0.5], [157, -0.3], [163, 0.7], [163, 0.2], [203, 0.08], [206, 0.2], [220, 0.2], [223, 0.17], [244, 0.3], [246, 0.27], [285, 1.14], [300, 1.13], [309, 1.22], [321, 1.29], [342, 0.95], [350, 0.99], [351, 0.93], [361, 1.05], [367, 1.05], [373, 1.08], [413, 0.69], [414, 0.61], [608, 0.39], [612, 0.41], [621, 0.4], [623, 0.41], [626, 0.39], [627, 0.39], [636, 0.4], [638, 0.42], [726, -0.18], [739, -0.11], [740, -0.13], [743, -0.12], [996, 0.46], [999, 0.46], [1006, 0.46], [1012, 0.47], [1236, 0.47], [1245, 0.48], [1247, 0.47], [1254, 0.48], [1259, 0.46], [1259, 0.47], [1331, 0.42], [1400, 0.43]]}, {"at": "q = (0, 1/4, 1/2)", "percent_of_zone": 12.5, "modes_as_cm-1_and_gruneisen_parameter": [[36, -1.3], [48, 0.3], [59, -2.9], [65, -0.3], [67, 1.5], [69, -0.8], [82, 1.9], [90, 2.4], [93, 0.8], [104, 2.2], [112, 0.9], [124, 1.4], [133, 0.0], [133, 0.4], [151, -0.6], [158, -0.3], [159, 0.0], [165, 0.7], [205, 0.27], [206, 0.24], [221, 0.09], [222, 0.15], [243, 0.24], [247, 0.34], [286, 1.09], [303, 1.17], [307, 1.29], [315, 1.19], [348, 0.95], [349, 0.98], [351, 0.95], [363, 1.15], [366, 1.02], [369, 1.04], [412, 0.68], [414, 0.61], [608, 0.39], [612, 0.41], [621, 0.39], [623, 0.4], [625, 0.4], [630, 0.41], [635, 0.4], [638, 0.42], [727, -0.17], [738, -0.12], [741, -0.13], [743, -0.12], [995, 0.46], [1000, 0.46], [1006, 0.46], [1012, 0.46], [1236, 0.47], [1242, 0.48], [1251, 0.48], [1253, 0.48], [1257, 0.47], [1261, 0.48], [1336, 0.42], [1391, 0.43]]}, {"at": "q = (0, 1/4, 5/4)", "percent_of_zone": 6.2, "modes_as_cm-1_and_gruneisen_parameter": [[47, 0.5], [49, 0.9], [57, -0.3], [62, -0.6], [68, -0.4], [71, -0.1], [83, 1.8], [86, 2.3], [93, 0.6], [102, 2.2], [111, 0.9], [127, 1.0], [131, 0.3], [138, 0.7], [151, -0.6], [155, -0.2], [158, 0.1], [161, 0.1], [206, 0.24], [206, 0.39], [222, 0.23], [224, 0.2], [243, 0.14], [246, 0.35], [292, 1.08], [299, 1.26], [308, 1.12], [310, 1.24], [344, 0.97], [352, 0.99], [358, 1.0], [359, 1.13], [364, 0.96], [370, 1.07], [413, 0.66], [415, 0.64], [609, 0.39], [611, 0.41], [621, 0.39], [622, 0.39], [625, 0.4], [630, 0.4], [636, 0.4], [638, 0.41], [733, -0.14], [735, -0.13], [741, -0.13], [742, -0.13], [996, 0.46], [999, 0.46], [1008, 0.46], [1010, 0.46], [1239, 0.47], [1239, 0.47], [1251, 0.48], [1254, 0.48], [1256, 0.47], [1263, 0.47], [1353, 0.42], [1362, 0.42]]}, {"at": "q = (1/4, 0, 1)", "percent_of_zone": 12.5, "modes_as_cm-1_and_gruneisen_parameter": [[46, 0.7], [53, -1.0], [54, 0.3], [59, 1.3], [72, -1.0], [74, -1.2], [81, 2.4], [83, 2.0], [99, 2.0], [99, 1.7], [114, 1.0], [123, 0.8], [130, 0.1], [139, 0.7], [154, -0.5], [154, -0.3], [157, 0.3], [163, 0.1], [204, 0.12], [206, 0.33], [222, 0.31], [225, 0.23], [244, 0.16], [244, 0.32], [290, 1.2], [300, 1.12], [304, 1.1], [318, 1.3], [341, 0.97], [354, 1.07], [354, 0.95], [357, 1.04], [366, 0.99], [373, 1.09], [413, 0.63], [415, 0.68], [609, 0.4], [610, 0.4], [621, 0.39], [623, 0.4], [625, 0.39], [628, 0.39], [637, 0.41], [637, 0.41], [730, -0.16], [738, -0.12], [741, -0.13], [742, -0.13], [997, 0.46], [998, 0.46], [1008, 0.46], [1010, 0.46], [1237, 0.47], [1242, 0.47], [1249, 0.48], [1255, 0.48], [1257, 0.47], [1262, 0.46], [1339, 0.42], [1380, 0.42]]}, {"at": "q = (0, 1/2, 1/4)", "percent_of_zone": 18.8, "modes_as_cm-1_and_gruneisen_parameter": [[46, -0.3], [52, -2.0], [60, -3.0], [70, 0.5], [76, 1.1], [78, 2.7], [80, 2.6], [82, 2.0], [101, 1.1], [112, 1.3], [118, 0.4], [126, 0.7], [160, 0.4], [160, -0.5], [166, 0.7], [170, 0.13], [193, -0.07], [200, 0.31], [209, 0.25], [211, 0.28], [222, 0.48], [228, 0.2], [262, 0.19], [273, 0.33], [305, 1.18], [306, 1.11], [308, 1.26], [312, 1.15], [316, 0.98], [329, 1.03], [338, 1.09], [341, 1.27], [347, 1.11], [359, 1.15], [418, 0.64], [421, 0.66], [604, 0.4], [608, 0.42], [616, 0.41], [617, 0.39], [620, 0.41], [629, 0.42], [653, 0.42], [659, 0.44], [732, -0.16], [732, -0.15], [734, -0.15], [735, -0.14], [991, 0.45], [992, 0.45], [1002, 0.46], [1002, 0.46], [1241, 0.47], [1241, 0.46], [1251, 0.48], [1252, 0.47], [1258, 0.45], [1267, 0.46], [1389, 0.43], [1391, 0.42]]}, {"at": "q = (1/4, 1/4, 3/4)", "percent_of_zone": 12.5, "modes_as_cm-1_and_gruneisen_parameter": [[62, 0.0], [66, 0.4], [68, 0.2], [74, 1.5], [79, 1.8], [82, 1.8], [85, 1.9], [90, 1.9], [119, 0.2], [121, 0.5], [138, 0.2], [140, 0.2], [147, 0.0], [156, 0.5], [161, 0.4], [165, 0.1], [191, -0.04], [196, 0.06], [209, 0.12], [219, 0.28], [221, 0.28], [231, 0.46], [250, 0.31], [261, 0.36], [293, 1.1], [302, 1.16], [310, 1.14], [314, 1.15], [317, 1.25], [320, 1.25], [343, 0.95], [345, 1.12], [361, 1.14], [364, 1.09], [413, 0.65], [416, 0.63], [608, 0.39], [612, 0.39], [616, 0.41], [617, 0.39], [624, 0.44], [628, 0.45], [652, 0.42], [653, 0.42], [730, -0.16], [733, -0.15], [735, -0.14], [735, -0.15], [995, 0.45], [996, 0.45], [997, 0.46], [997, 0.46], [1239, 0.46], [1243, 0.46], [1253, 0.47], [1256, 0.47], [1261, 0.46], [1263, 0.46], [1382, 0.42], [1394, 0.43]]}, {"at": "q = (1/4, 1/4, 0)", "percent_of_zone": 12.5, "modes_as_cm-1_and_gruneisen_parameter": [[61, -0.3], [68, 0.3], [69, 0.8], [74, 0.6], [75, 2.1], [81, 1.8], [85, 2.1], [91, 2.1], [118, 0.2], [122, 0.6], [137, 0.4], [140, 0.0], [145, -0.2], [159, 0.1], [160, 0.9], [165, 0.1], [193, 0.22], [198, 0.12], [205, -0.03], [218, 0.0], [221, 0.45], [232, 0.45], [248, 0.3], [263, 0.36], [292, 1.09], [308, 1.23], [309, 1.15], [312, 1.18], [314, 1.19], [319, 1.18], [343, 0.94], [346, 1.16], [360, 1.15], [365, 1.08], [413, 0.66], [416, 0.63], [607, 0.39], [613, 0.39], [616, 0.42], [618, 0.39], [622, 0.43], [629, 0.45], [652, 0.43], [653, 0.43], [730, -0.17], [733, -0.15], [735, -0.14], [735, -0.14], [994, 0.45], [996, 0.46], [997, 0.46], [997, 0.46], [1239, 0.46], [1243, 0.46], [1252, 0.47], [1257, 0.47], [1259, 0.46], [1263, 0.46], [1380, 0.42], [1397, 0.43]]}, {"at": "q = (1/4, 1/4, 3/2)", "percent_of_zone": 12.5, "modes_as_cm-1_and_gruneisen_parameter": [[63, -0.1], [63, -0.1], [72, 1.4], [72, 1.4], [82, 2.1], [82, 2.1], [86, 1.5], [86, 1.5], [120, 0.3], [120, 0.3], [139, 0.2], [139, 0.2], [151, 0.3], [151, 0.3], [163, 0.2], [163, 0.2], [192, -0.11], [192, -0.11], [215, 0.27], [215, 0.27], [227, 0.4], [227, 0.4], [255, 0.33], [255, 0.33], [296, 1.12], [296, 1.12], [312, 1.13], [312, 1.13], [320, 1.3], [320, 1.3], [343, 1.01], [343, 1.01], [363, 1.12], [363, 1.12], [415, 0.64], [415, 0.64], [610, 0.39], [610, 0.39], [617, 0.39], [617, 0.39], [626, 0.45], [626, 0.45], [653, 0.42], [653, 0.42], [732, -0.15], [732, -0.15], [735, -0.15], [735, -0.15], [995, 0.45], [995, 0.45], [997, 0.46], [997, 0.46], [1241, 0.46], [1241, 0.46], [1254, 0.47], [1254, 0.47], [1262, 0.46], [1262, 0.46], [1388, 0.42], [1388, 0.42]]}]}, "measured": ["Measured on BaHfB2O6 (R3c): volume 13.00 Å³/atom (295 K, diffraction)."], "structure": {"cell": {"a": 5.155, "c": 33.952}, "sites": [["Ba", "6a", 0, 0, 0.25], ["Hf", "6b", 0, 0, 0], ["B", "12c", 0, 0, 0.1312], ["O", "36f", 0.0334, 0.4593, 0.2971]], "relaxed_in": "r²SCAN", "starting_structure": "a measured one from the Crystallography Open Database"}, "ground_state": {"method": "r²SCAN", "program": "dft", "energy_above_hull_meV_per_atom": 0, "magnetic_order": "none"}, "notes_on_the_results": {"notes": ["As a check, a set that samples the zone more coarsely (2 special wavevectors, in supercells of up to 80 atoms) gives a mean coefficient of 4.6 × 10⁻⁶/K and a mean Grüneisen parameter of 0.57, both at 300 K. Along an axis the two sets' coefficients differ by up to 0.5 × 10⁻⁶/K. Both sets were chosen by the learned potentials PET-OMAD and PET-MAD, which give 3.2 and 9.8 × 10⁻⁶/K for the mean coefficient at 300 K, on structures that the potentials relaxed and DFT didn't.", "In the coarser set of wavevectors, the Grüneisen parameters of the groups of modes differ by up to 0.03, and their mean frequencies by up to 1%.", "Modes with a negative Grüneisen parameter cancel 13% of what the rest adds to the mean coefficient. In the coarser set that share is 13%.", "In DFT the crystal has no imaginary mode at the wavevectors that were calculated for these numbers, near the volume that zero-point motion gives it. It is stable throughout the zone in the learned potentials PET-OMAD, PET-MAD and PET-OMat, on structures that the potentials relaxed and DFT didn't.", "A separate calculation of its harmonic spectrum, by frozen waves, found no imaginary mode at its own wavevectors.", "The remaining notes are on the crystal's structure and ground state.", "The crystal's relaxation began in space group R3c with 20 atoms in the primitive cell, and ended within 0.03 Å of the higher symmetry of space group R-3c."]}, "run_times": {"this_property": ["The learned potential PET-OMAD, relaxation, and quasi-harmonic phonons in supercells (20-atom unit cell): 3.5 min on 4 vCPUs (AMD EPYC).", "The learned potential PET-MAD, relaxation, and quasi-harmonic phonons in supercells (20-atom unit cell): 4.6 min on 4 vCPUs (AMD EPYC).", "The learned potential PET-OMat, relaxation, and quasi-harmonic phonons in supercells (20-atom unit cell): 3.6 min on 4 vCPUs (AMD EPYC).", "r²SCAN single point, 18 runs (20 atoms, 100 k-points): 8 to 13 s each on 4 vCPUs (AMD EPYC), summing to 3.1 min.", "r²SCAN single point, 572 runs (80 atoms): from 16 s to 93 s (both of those: 12 k-points) on 16 vCPUs, summing to 4.7 h.", "Together these used 76 vCPU-hours."]}}